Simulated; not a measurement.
{"formula": "Ba2SrB18", "space_group": "P4/mmm", "property": "surface energy and work function", "of": {"face": "(1 0 0)", "terminations": ["Ba2Sr, with 3 B at 0.87 Å beneath it as cut", "3 B, with 12 B at 1.25 Å beneath it as cut"]}, "method": {"name": "r²SCAN on a slab", "program": "dft", "known_error": "In our r²SCAN tests, work functions were 0.2 eV too low on average and up to 0.7 (37 faces of 16 crystals), and five elements' mean surface energies within 21% of measurement; compounds' are untested."}, "notes": ["The surface stress is rough: in our test on one face of a metal, it went from 0.8 to 1.9 N/m with the mesh and the thickness.", "The slab's two sides differ, so its energy and stress are their means, and any pair of numbers is in the order of the terminations.", "The slab is bare and stoichiometric. A learned potential (PET-OMat) chose its cut and starting positions, from which r²SCAN relaxed it, with its middle held. A reconstruction may have been missed, and no other thickness was tried."], "caution": "The crystal's structure or ground state is in some doubt; see the notes after the results.", "structure": {"cell": {"a": 4.242, "c": 12.727}, "sites": [["Ba", "2g", 0, 0, 0.3321], ["Sr", "1a", 0, 0, 0], ["B", "2h", 0.5, 0.5, 0.0668], ["B", "2h", 0.5, 0.5, 0.2631], ["B", "2h", 0.5, 0.5, 0.4013], ["B", "4o", 0.2052, 0.5, 0.5], ["B", "8t", 0.2047, 0.5, 0.1642]], "relaxed_in": "r²SCAN", "starting_structure": "a calculated one from the Materials Project", "slab": {"atoms": 63, "thickness_A": 12.7, "surface_cell": {"a": 4.24, "b": 12.73, "gamma": 90.0}}}, "values": {"mean_surface_energy_J_per_m2": 2.25, "work_function_eV": [2.35, 4.21], "mean_tensile_surface_stress_averaged_over_directions_N_per_m": -0.8, "outer_atoms_move_out_from_slab_middle_A": [{"Ba": 0.01, "Sr": -0.23}, {"B": -0.33}]}, "ground_state": {"method": "r²SCAN", "program": "dft", "energy_above_hull_meV_per_atom": 2, "magnetic_order": "none"}, "notes_on_the_results": {"notes": ["The slab has a gap of 0.15 eV, at whose middle the Fermi level is taken.", "The cut breaks 44.5 Ba–B (3.13 Å), 22.2 Sr–B (3.10 to 3.12 Å) and 5.6 B–B (1.74 Å) bonds per nm², for the two new faces together.", "The remaining notes are on the crystal's structure and ground state.", "The ground state's bands, in r²SCAN, touch or overlap only slightly, and that functional can close a real gap."]}, "run_times": {"this_property": ["The learned potential PET-OMat, first guess at the structure, which DFT may not use (21 atoms): 12 s on 4 vCPUs (AMD EPYC).", "The learned potential PET-OMat, screening and relaxations of candidate slabs, 4 runs: from 55 s (at most 112 atoms, 1 face) to 4.1 min (at most 112 atoms, 10 faces) on 16 vCPUs (AMD EPYC), summing to 11 min.", "r²SCAN relaxation in a fixed cell, 4 runs (cell with vacuum): from 9 s (21 atoms, 81 k-points, 5 steps) to 1.7 min (105 atoms, 21 k-points, 10 steps) on 16 vCPUs (AMD EPYC), summing to 2.8 min.", "r²SCAN single point, 8 runs: from 9 s (21 atoms, 169 k-points, cell with vacuum) to 95 s (105 atoms, 40 k-points, cell with vacuum) on 16 vCPUs (AMD EPYC), summing to 5.1 min.", "r²SCAN single point with band energies, 2 runs (cell with vacuum): 24 s (21 atoms, 169 k-points, bands at 23 k-points) and 45 s (63 atoms, 65 k-points, bands at 21 k-points) on 16 vCPUs.", "Together these used 5.3 vCPU-hours.", "These runs were for 4 cuts of its faces together."]}}